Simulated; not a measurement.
{"material": "amorphous Si₅₂Al₃₇B₁₁ oxynitride with 52% N", "family": "silicate glasses and oxynitrides", "design": {"base": "Si", "second": "B", "second_percent": 11, "third": "Al", "third_percent": 37, "fourth": null, "fourth_percent": 0, "nitrogen": 52}, "nominal_atomic_percent": {"Al": 15.44, "B": 4.59, "N": 30.3, "O": 27.97, "Si": 21.7}, "method": "One cell of this glass, which learned potentials quenched from the melt and DFT then relaxed. One cell's values scatter about the glass's. Springs kept the hot anions from pairing. So fast a quench leaves more disorder than a real glass has, and the composition may really crystallise or unmix. VASP then calculated the cells in r²SCAN+rVV10 at one k-point, without spin. A cell counts as relaxed if no force is over 0.15 eV/Å. A learned potential proposes how the ions follow a strain or a field, and directions in which it slides are pinned. That can leave one cell's modulus a fifth too high. The moduli are Voigt's averages, an upper bound. Neighbours are counted within 1.32 times the cation's usual distance to its three nearest anions, and their means are over the cations. The mean bond length averages each kind of bond's median. The formation energy is from the elements' crystals and molecules, whose runs had their own cutoff and k-meshes, with no correction. The electrons' responses are plain r²SCAN's. The spectrum is of independent electrons on a finer mesh, with the empty bands raised by HSE06's shift. Tauc's line is fitted where α is 30,000 to 200,000 per cm, and no gap is given where it ends well below the cells' lowest transitions. The index is at 633 nm, from ε∞ in a finite field, with that spectrum's dispersion.", "check_against_measurements": {"summary": "Against measurements on dense films and bulk glasses of oxides and oxynitrides, this method's mean error, and its root-mean-square error in a change, were: density 1% low and 5% (45 cases); Young's modulus 18% low and 21% (29 cases); index 1% high and 3% (34 cases); dielectric constant κ 3% low and 37% (76 cases); Tauc gap 13% low and 23% (31 cases, and 1 with no value). Over amorphous materials of all sorts, they were 1% high and 2% for 50 bond lengths, and 1% high and 13% for 53 coordination numbers. No formation energy or thermal conductivity was compared.", "properties": {"density": {"bar": "met", "least_change_taken_as_resolved": "12%"}, "Young's modulus": {"bar": "missed, with an error in a change of 21% (23% among films), against a bar of 11% and 64% for predicting no change", "least_change_taken_as_resolved": "26%"}, "refractive index": {"bar": "missed, with an error in a change of 4.1% among films, against a bar of 3.5% and 19% for predicting no change", "least_change_taken_as_resolved": "7%"}, "dielectric constant κ": {"bar": "missed, with an error in a change of 37% (45% among films), against a bar of 15% and 90% for predicting no change", "least_change_taken_as_resolved": "57%"}, "Tauc gap": {"bar": "missed, with an error in a change of 23%, against a bar of 9% and 39% for predicting no change", "least_change_taken_as_resolved": "26%"}, "mean bond length": {"bar": "missed, with an error in a change of 2.7% among films, against a bar of 2% and 22% for predicting no change", "least_change_taken_as_resolved": "4%"}, "mean coordination number": {"bar": "missed, with an error in a change of 13% (15% among films), against a bar of 10% and 69% for predicting no change", "least_change_taken_as_resolved": "17%"}}}, "caution": "Some of these results are doubtful; see the notes after them.", "atoms_in_the_cell": {"Al": 16, "B": 5, "N": 31, "O": 29, "Si": 22}, "density_g_per_cm3": 2.932, "youngs_modulus_gpa": 180.343, "mean_coordination": 3.907, "mean_bond_length_angstrom": 1.728, "formation_energy_ev_per_atom": -1.962, "static_dielectric_constant": 7.678, "refractive_index": 1.847, "tauc_gap_ev": 4.297, "bulk_modulus_gpa": 129.739, "shear_modulus_gpa": 71.095, "electronic_dielectric_constant": 3.331, "hse06_gap_between_levels_at_gamma_ev": 4.368, "failures": [], "structure_from_the_learned_potential": {"cubic_cell_side_angstrom": 10.438, "positions_angstrom": {"Al": [[4.769, 7.102, 2.342], [9.731, 4.631, 2.742], [3.638, 2.455, 0.982], [3.193, 8.457, 8.914], [4.405, 6.406, 7.285], [1.98, 6.29, 2.216], [6.241, 9.786, 5.72], [4.819, 2.263, 5.871], [6.734, 7.211, 3.944], [1.519, 2.003, 7.252], [8.999, 9.042, 6.384], [8.655, 0.391, 1.705], [6.189, 8.915, 8.489], [6.259, 1.541, 7.944], [7.441, 8.438, 1.115], [4.523, 5.344, 10.297]], "B": [[5.225, 3.52, 3.026], [9.714, 5.221, 0.106], [4.831, 0.059, 10.118], [1.207, 6.353, 10.35], [7.548, 2.953, 2.994]], "N": [[0.002, 2.743, 6.509], [9.159, 6.284, 9.697], [5.352, 3.379, 4.484], [2.201, 9.492, 7.764], [10.038, 8.194, 5.032], [0.939, 7.156, 1.042], [4.755, 7.835, 8.274], [1.608, 7.044, 9.121], [0.337, 5.417, 7.698], [4.908, 2.792, 7.616], [4.766, 0.865, 1.073], [1.863, 7.048, 3.861], [9.928, 8.473, 7.928], [3.734, 9.533, 10.293], [2.979, 4.596, 4.751], [2.144, 3.005, 8.607], [8.095, 1.776, 7.996], [5.725, 0.171, 9.063], [0.765, 4.967, 10.391], [3.59, 5.25, 8.623], [4.005, 8.78, 2.589], [6.398, 5.503, 10.359], [3.904, 3.454, 2.453], [0.158, 5.317, 5.135], [5.143, 6.288, 3.891], [8.916, 4.567, 1.074], [6.493, 3.721, 2.277], [2.641, 6.488, 6.541], [5.581, 5.415, 6.317], [1.78, 2.401, 0.8], [2.212, 9.663, 4.744]], "O": [[7.298, 3.01, 10.156], [7.231, 9.077, 7.015], [6.792, 8.877, 4.391], [8.38, 4.457, 6.61], [10.139, 1.088, 2.245], [7.367, 6.499, 7.851], [9.113, 0.286, 5.921], [2.932, 1.26, 6.334], [0.274, 0.713, 7.92], [6.931, 9.966, 1.782], [9.242, 6.309, 3.099], [6.032, 1.008, 6.183], [2.382, 0.361, 2.142], [7.133, 8.085, 9.849], [6.572, 7.341, 2.117], [0.699, 9.114, 2.631], [8.694, 3.388, 3.499], [3.678, 6.196, 1.237], [4.378, 9.45, 5.685], [4.334, 3.512, 10.198], [10.011, 2.812, 9.578], [1.293, 4.66, 2.628], [4.915, 0.482, 3.701], [7.908, 6.5, 5.226], [7.314, 1.53, 2.835], [0.7, 9.53, 10.177], [1.612, 2.331, 3.555], [8.563, 0.798, 0.057], [9.098, 8.964, 1.309]], "Si": [[4.764, 4.972, 4.855], [1.076, 3.283, 9.97], [7.241, 4.25, 0.788], [1.22, 1.531, 2.157], [10.265, 6.893, 8.471], [8.539, 2.103, 9.596], [0.282, 8.689, 1.129], [3.787, 3.499, 8.589], [0.643, 9.618, 8.503], [3.824, 9.624, 4.053], [1.903, 5.907, 5.123], [9.38, 1.463, 6.974], [9.562, 6.622, 4.637], [1.046, 8.543, 4.114], [7.462, 6.483, 9.467], [5.923, 0.653, 2.381], [2.027, 5.802, 7.95], [2.819, 10.027, 6.309], [3.544, 9.952, 1.438], [2.48, 3.692, 3.383], [7.227, 5.589, 6.516], [10.033, 4.382, 6.5]]}}, "structure_relaxed_by_dft": {"cubic_cell_side_angstrom": 10.427, "positions_angstrom": {"Al": [[4.764, 7.092, 2.344], [9.712, 4.63, 2.759], [3.637, 2.45, 0.983], [3.182, 8.44, 8.91], [4.396, 6.395, 7.282], [1.967, 6.275, 2.216], [6.242, 9.775, 5.698], [4.792, 2.243, 5.865], [6.755, 7.189, 3.919], [1.524, 2.0, 7.229], [8.986, 9.037, 6.376], [8.643, 0.391, 1.706], [6.181, 8.9, 8.475], [6.256, 1.541, 7.928], [7.433, 8.438, 1.105], [4.516, 5.349, 10.284]], "B": [[5.21, 3.503, 3.023], [9.707, 5.217, 0.132], [4.824, 0.057, 10.089], [1.218, 6.358, 10.337], [7.532, 2.955, 3.019]], "N": [[0.012, 2.745, 6.486], [9.152, 6.282, 9.712], [5.346, 3.36, 4.484], [2.206, 9.489, 7.754], [10.03, 8.194, 5.026], [0.944, 7.158, 1.037], [4.75, 7.809, 8.286], [1.612, 7.046, 9.104], [0.332, 5.413, 7.69], [4.908, 2.795, 7.605], [4.761, 0.871, 1.076], [1.858, 7.05, 3.853], [9.917, 8.467, 7.919], [3.72, 9.528, 10.277], [2.971, 4.592, 4.754], [2.143, 2.996, 8.598], [8.094, 1.775, 7.974], [5.72, 0.171, 9.042], [0.773, 4.969, 10.395], [3.574, 5.242, 8.619], [4.005, 8.77, 2.585], [6.386, 5.492, 10.344], [3.886, 3.45, 2.456], [0.158, 5.32, 5.128], [5.158, 6.265, 3.883], [8.906, 4.551, 1.085], [6.479, 3.695, 2.273], [2.638, 6.482, 6.533], [5.572, 5.399, 6.324], [1.782, 2.391, 0.796], [2.213, 9.659, 4.74]], "O": [[7.293, 3.002, 10.134], [7.221, 9.064, 7.002], [6.791, 8.861, 4.367], [8.374, 4.449, 6.603], [10.125, 1.086, 2.247], [7.381, 6.491, 7.848], [9.098, 0.287, 5.895], [2.956, 1.27, 6.307], [0.279, 0.715, 7.889], [6.918, 9.963, 1.765], [9.184, 6.307, 3.109], [6.021, 1.0, 6.173], [2.389, 0.362, 2.154], [7.128, 8.085, 9.831], [6.561, 7.335, 2.096], [0.701, 9.116, 2.627], [8.673, 3.405, 3.529], [3.663, 6.18, 1.246], [4.384, 9.43, 5.674], [4.327, 3.512, 10.191], [10.001, 2.818, 9.563], [1.266, 4.652, 2.644], [4.909, 0.482, 3.702], [7.902, 6.507, 5.248], [7.312, 1.522, 2.852], [0.699, 9.537, 10.161], [1.607, 2.318, 3.564], [8.568, 0.795, 0.053], [9.09, 8.956, 1.304]], "Si": [[4.767, 4.959, 4.854], [1.075, 3.288, 9.963], [7.229, 4.233, 0.785], [1.218, 1.526, 2.16], [10.244, 6.887, 8.473], [8.537, 2.095, 9.571], [0.286, 8.69, 1.124], [3.784, 3.493, 8.582], [0.643, 9.613, 8.488], [3.819, 9.614, 4.043], [1.902, 5.91, 5.115], [9.374, 1.469, 6.943], [9.551, 6.625, 4.641], [1.042, 8.545, 4.108], [7.456, 6.476, 9.465], [5.919, 0.662, 2.382], [2.022, 5.798, 7.941], [2.828, 10.016, 6.298], [3.548, 9.946, 1.438], [2.469, 3.683, 3.39], [7.217, 5.578, 6.519], [10.024, 4.381, 6.49]]}}, "notes_on_the_results": {"known_limit": "Over the 6 cells of amorphous Si₅₂Al₃₇B₁₁ oxynitride with 52% N, 2 of the 27 B atoms have only two neighbours. The learned potential's fast quench often leaves such atoms, so boron's coordination here, and the properties that depend on it, needn't be a real glass's."}, "run_times": ["melt and quench on the learned potential PET-MAD-S 1.6 (with VASP's single points, to correct its pressure), 6 runs (96 to 103 atoms): 4,778 to 7,759 s each on 4 vCPUs (AMD EPYC).", "r²SCAN+rVV10 relaxation in VASP, 6 runs (96 to 103 atoms): 188 to 385 s each on 16 vCPUs (AMD EPYC).", "r²SCAN response to a field in VASP, 4 runs (96 to 103 atoms): 545 to 1,061 s each on 16 vCPUs (AMD EPYC, Intel Xeon).", "r²SCAN+rVV10 force constants in VASP, 4 runs (96 to 103 atoms): 303 to 514 s each on 16 vCPUs (AMD EPYC).", "r²SCAN+rVV10 elastic constants in VASP, 6 runs (96 to 103 atoms): 503 to 892 s each on 16 vCPUs (AMD EPYC, Intel Xeon).", "HSE06 levels in VASP, 4 runs (96 to 103 atoms): 92 to 138 s each on 16 vCPUs (AMD EPYC).", "r²SCAN optical spectrum in VASP, 4 runs (96 to 103 atoms): 330 to 595 s each on 16 vCPUs (AMD EPYC)."]}